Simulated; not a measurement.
{"formula": "Tl2Ce2US6", "space_group": "C2/m", "property": "effective masses", "method": {"name": "r²SCAN+rVV10 without spin–orbit coupling or phonons, as the bare bands' conductivity masses, averaged over each edge's carriers at 300 K", "program": "The DFT code and BoltzTraP2 26.3.1"}, "notes": ["A carrier's mass is the harmonic mean over directions.", "The distance to the next band is the least at one k-point, among the states within 0.1 eV of the edge.", "The masses are averaged over magnetic domains.", "The moments are held in their order, which a real crystal may have lost at 300 K. Another order, even of nearly the same energy, can halve or double a heavy mass.", "Values are capped at 50 mₑ. A heavier mass is only rough, and the interpolation's noise can make it far too light.", "In reality an actinide's 5f bands are much changed by spin–orbit coupling and by correlation, which are left out, so the figures for any edge that is made of them are only a rough guide.", "The remaining notes are on the crystal's structure and ground state.", "r²SCAN leaves the 4f electron of trivalent Ce at the Fermi level, which can make an insulator a metal. A partly filled 4f shell has several states in r²SCAN, and a calculation can end in one that is up to 0.1 eV per atom above the lowest.", "A partly filled 5f shell has several states in r²SCAN, and a calculation can end in one that is up to 0.1 eV per atom above the lowest, with another gap and another ranking of the magnetic orders.", "The ground state's moments on uranium are the spins alone, without the orbital moments that spin–orbit coupling brings. The real moments on uranium, and their order, may be quite different, or they may vanish.", "r²SCAN puts the filled 5f levels of uranium too high and the empty ones too low, so the real gap may be much wider than r²SCAN's.", "r²SCAN+rVV10 can choose the wrong magnetic order, or give one to a crystal that really has none."], "caution": "Some of these results are doubtful; see the notes after them.", "structure": {"cell": {"a": 7.2, "b": 12.456, "c": 7.719, "beta": 108.42}, "sites": [["Tl", "4g", 0, 0.1696, 0], ["Ce", "4h", 0, 0.3338, 0.5], ["U", "2c", 0, 0, 0.5], ["S", "4i", 0.2467, 0, 0.2979], ["S", "8j", 0.2258, 0.1614, 0.6992]], "relaxed_in": "r²SCAN+rVV10", "starting_structure": "a calculated one from the Alexandria database"}, "values": {"electron_mass_mₑ": 39, "electron_masses_by_direction_mₑ": {"along b": 28, "along a": 30, "normal to the ab plane": "over 50"}, "electron_density_of_states_mass_mₑ": 12, "effective_density_of_conduction_states_at_300_K_per_cm3": 1.1e+21, "distance_to_the_next_conduction_band_of_its_spin_eV": 0.21, "hole_mass_mₑ": "over 50", "hole_masses_by_direction_mₑ": {"along b": "over 50", "at 9° from the normal to the bc plane": "over 50", "at 9° from c": "over 50"}, "hole_density_of_states_mass_mₑ": 23, "effective_density_of_valence_states_at_300_K_per_cm3": 2.8e+21, "distance_to_the_next_valence_band_of_its_spin_eV": 0.01}, "ground_state": {"method": "r²SCAN+rVV10", "program": "dft", "energy_above_hull_meV_per_atom": 74, "magnetic_order": "antiferromagnetic"}, "notes_on_the_results": {"notes": ["Electrons: 28.1 mₑ along b, 30.0 along a and 110 normal to the ab plane, with a harmonic mean of 38.5. Their density-of-states mass, with all bands and valleys, is 12.2 mₑ. At the edge's own wavevector, the next band of its spin lies 0.27 eV higher. Among the states within 0.1 eV of the edge, that vertical distance falls to about 0.21 eV.", "Holes: 260 mₑ along b, 390 at 9° from the normal to the bc plane and 1500 at 9° from c, with a harmonic mean of 420. Their density-of-states mass, with all bands and valleys, is 23.4 mₑ. At the edge's own wavevector, the next band of its spin lies 0.03 eV lower. Among the states within 0.1 eV of the edge, that vertical distance falls to about 0.01 eV.", "The gap of these bands, 0.32 eV, is well under HSE06's, 2.52, so their edges may be other states than the real ones, or have other shapes.", "The conduction band may be cerium's 4f, which r²SCAN misplaces.", "The magnetic cell is twice as large as the crystal's primitive cell. That folds the bands, so the next band can be the same one, brought from another wavevector.", "The remaining notes are on the crystal's structure and ground state.", "In its magnetic order, a distortion strains the crystal by up to 0.3%, which is averaged out in the structure that is given."], "on_the_method": {"known_error": "We have no test on magnets or on bands as narrow as its electrons' and holes', whose masses depend strongly on the functional, and whose real carriers often hop as small polarons."}}, "run_times": {"this_property": ["r²SCAN+rVV10 single point with band energies, 4 runs (22 atoms, 72 k-points, spin-polarised): from 2.1 min (bands at 46 k-points) to 7.2 min (bands at 320 k-points) on 16 vCPUs (Intel Xeon), summing to 18 min.", "BoltzTraP2, band interpolation and Boltzmann transport (22 atoms, 10 bands, 60 irreducible k-points): 2 s on 4 vCPUs (AMD EPYC).", "Together these used 4.9 vCPU-hours."]}}